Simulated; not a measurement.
{"formula": "Al1.5As0.5O3", "space_group": "R-3c", "property": "random alloy", "of": {"alloy": "(Al1-xAsx)2O3", "x": 0.25}, "method": {"name": "r²SCAN on a special quasirandom cell of 120 atoms, at 0 K and without the entropy of mixing; the gap is HSE06's without spin–orbit coupling, self-consistent on one k-point, plus what a dense mesh adds in the end members, and with degenerate band edges averaged", "program": "The DFT code, and icet 4.0 for the arrangement", "known_error": "In our tests on 150 semiconductors to which it gave 1 to 4 eV, HSE06 missed the measured gap by 0.3 eV on average, and was up to about 1 eV too narrow in ionic ones."}, "notes": ["The distances are means over each shared site's 3 nearest atoms in the structure that is given, and leave out any bond that the cell has formed since.", "The formation energy is relative to fcc Al, black As (not its usual form) and O₂ molecules."], "caution": "Some of these results are doubtful; see the notes after them.", "structure": {"cell": {"a": 4.779, "c": 16.119}, "sites": [[{"Al": 0.75, "As": 0.25}, "12c", 0, 0, 0.1303], ["O", "18e", 0.3283, 0, 0.25]], "relaxed_in": "r²SCAN", "starting_structure": "one between the relaxed Al2O3 and As2O3, both begun in the structure of Al2O3, which is a measured one from the Crystallography Open Database"}, "values": {"band_gap_eV": 3.73, "band_gap_with_spin_orbit_eV": 3.72, "gap_type": null, "bowing_at_this_x_eV": null, "end_members_gaps_in_this_structure_eV": {"Al2O3": 8.1}, "mixing_energy_meV_per_atom": 172.3, "interaction_parameter_eV_per_shared_site": 2.297, "formation_energy_eV_per_atom": -2.608, "density_g_per_cm3": 3.95, "volume_Å3_per_atom": 10.6, "volume_above_vegards_law_percent": -1.5, "mean_lengths_of_the_given_structures_bonds_Å": {"Al–O": 1.86, "As–O": 1.87}}, "ground_state": {"method": "r²SCAN", "program": "dft", "energy_above_hull_meV_per_atom": 196}, "notes_on_the_results": {"notes": ["The cell didn't keep the structure that is given, since its atoms moved up to 2.2 Å from their sites, so its values are those of a distorted form.", "The valence top has only 8% of its weight at Γ and the conduction bottom has only 8% of its weight at Γ, unlike an end member's, so the gap counts as neither direct nor indirect. It may be narrower in a larger cell.", "The bowing has no value, since the end members' structures differ too much. Taken as they stand, the gaps would give 17.97 eV.", "In the form that it relaxes to, As2O3 has a gap of 4.10 eV.", "As2O3 keeps this space group, but differs much from Al2O3 in its atoms' places or its cell's shape, and the mixing energy and Vegard's law are taken from that form.", "By a learned potential, As2O3 would distort in this structure and gain 50 meV per atom. Its energy and volume leave that out, while the alloy's cell was free to distort, so the mixing energy may be too low, and the departure from Vegard's law may be the distortion's.", "Among measured and predicted phases the hull is of Al4As2O9 (Pbam) and Al2O3 (R-3c), and lies 24 meV per atom below those end members.", "The structure is the supercell's average, in Al2O3's symmetry, and the atoms lie up to 2.18 Å from its sites. A learned potential took the relaxation's first steps, and DFT finished it."]}, "run_times": {"this_property": ["r²SCAN single point, 3 runs (10 atoms): from 3 s (100 k-points, spin-polarised) to 6 s (448 k-points) on 4 vCPUs, summing to 14 s.", "r²SCAN relaxation (10 atoms, 100 k-points, 5 steps): 5 s on 4 vCPUs (Intel Xeon 6975P-C).", "r²SCAN single point with band energies, 2 runs (10 atoms, 100 k-points): 2 s (bands at 3 k-points) and 6 s (bands at 101 k-points) on 4 vCPUs (Intel Xeon 6975P-C).", "The learned potential PET-MAD, first guess at the structure, which DFT may not use (10 atoms): 22 s on 4 vCPUs (AMD EPYC).", "r²SCAN single point, 3 runs (10 atoms): from 7 s (5×5×5 k-mesh, spin-polarised) to 9 s (96 k-points) on 4 vCPUs (AMD EPYC), summing to 24 s.", "r²SCAN relaxation, 5 runs (10 atoms): from 5 s (32 k-points, 2 steps) to 37 s (6×6×6 k-mesh, 25 steps) on 4 vCPUs (AMD EPYC), summing to 69 s.", "r²SCAN relaxation, 3 runs: from 5 s (10 atoms, 256 k-points, 2 steps) to 71 s (120 atoms, 2×2×2 k-mesh, 8 steps) on 16 vCPUs (AMD EPYC), summing to 82 s.", "r²SCAN single point with band energies, 4 runs (10 atoms): from 5 s (50 k-points, bands at 3 k-points) to 11 s (50 k-points, bands at 56 k-points) on 4 vCPUs (AMD EPYC), summing to 27 s.", "r²SCAN single point with band energies (120 atoms, 1 k-point, bands at 1 k-point): 14 s on 16 vCPUs (AMD EPYC).", "The learned potential PET-MAD, relaxations of the shaken end members, with the choice of their supercell (120 atoms): 7.0 min on 4 vCPUs (AMD EPYC).", "HSE06 single point with band energies, 4 runs (10 atoms, bands at 2 k-points): from 9 s (4×4×4 k-mesh) to 24 s (12 k-points) on 16 vCPUs (AMD EPYC), summing to 54 s.", "icet and the learned potential PET-MAD, search for a special quasirandom structure, and its relaxation to start DFT from (120 atoms): 3.3 min on 4 vCPUs (AMD EPYC).", "r²SCAN+SOC single point with band energies, 2 runs (10 atoms, 12 k-points, bands at 2 k-points): 7 to 10 s each on 4 vCPUs (AMD EPYC).", "r²SCAN+SOC single point with band energies (120 atoms, 1 k-point, bands at 1 k-point): 44 s on 16 vCPUs (AMD EPYC).", "HSE06 single point with unfolded bands (120 atoms, 1 k-point, bands at 1 k-point): 6.4 min on 16 vCPUs (AMD EPYC).", "Together these used 3.5 vCPU-hours.", "Its runs, timed or not, include those on its pure end members."]}}